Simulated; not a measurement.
{"material": "amorphous Sb₄₃Te₅₇", "family": "infrared chalcogenide glasses", "design": {"base": "Sb", "second": "Te", "second_percent": 57, "third": null, "third_percent": 0, "fourth": null, "fourth_percent": 0}, "nominal_atomic_percent": {"Sb": 43.0, "Te": 57.0}, "method": "One cell of this glass, which learned potentials quenched from the melt and DFT then relaxed. One cell's values scatter about the glass's. The melts were cooled under a load, which was chosen to bring six trial glasses near their measured densities. So fast a quench leaves more disorder than a real glass has, and the composition may really crystallise or unmix. VASP then calculated the cells in r²SCAN+rVV10 at one k-point, without spin. A cell counts as relaxed if no force is over 0.15 eV/Å. A learned potential proposes how the ions follow a strain or a field, and directions in which it slides are pinned. That can leave one cell's modulus a fifth too high. The moduli are Voigt's averages, an upper bound. Neighbours are counted within 0.4 Å of the sum of their covalent radii but not across four-membered rings, and their means are over the atoms. The mean bond length averages each kind of bond's median. The formation energy is from the elements' crystals and molecules, whose runs had their own cutoff and k-meshes, with no correction. The electrons' responses are plain r²SCAN's. The spectrum is of independent electrons on a finer mesh, with the empty bands raised by HSE06's shift. Tauc's line is fitted where α is 100,000 to 400,000 per cm. The index is at 1550 nm, from that spectrum alone. The index leaves out the defects' absorption, below the Tauc gap or under 0.25 eV in r²SCAN. A nearly gapless cell's index can be a fifth from the others'.", "check_against_measurements": {"summary": "Against measurements on chalcogenide films and glasses, this method's mean error, and its root-mean-square error in a change, were: density 3% low and 4% (32 cases, and 1 with no value); Young's modulus 14% low and 20% (32 cases); index 7% high and 11% (18 cases); dielectric constant κ 4% high and 24% (8 cases, and 2 with no value); Tauc gap 22% low and 29% (27 cases). Over amorphous materials of all sorts, they were 1% high and 2% for 50 bond lengths, and 1% high and 13% for 53 coordination numbers. Between like materials the Tauc gap did no better than predicting no change. There were too few cases to judge dielectric constant κ. No formation energy or thermal conductivity was compared.", "properties": {"density": {"bar": "met", "least_change_taken_as_resolved": "10%"}, "Young's modulus": {"bar": "missed, with an error in a change of 20%, against a bar of 13% and 44% for predicting no change", "least_change_taken_as_resolved": "22%"}, "refractive index": {"bar": "missed, with an error in a change of 11%, against a bar of 3.5% and 22% for predicting no change", "least_change_taken_as_resolved": "13%"}, "mean bond length": {"bar": "missed, with an error in a change of 2.7% among films, against a bar of 2% and 22% for predicting no change", "least_change_taken_as_resolved": "4%"}, "mean coordination number": {"bar": "missed, with an error in a change of 13% (15% among films), against a bar of 10% and 69% for predicting no change", "least_change_taken_as_resolved": "17%"}}, "failed": {"Tauc gap, between like materials": "an error in a change of 29%, against a bar of 9% and 24% for predicting no change"}}, "atoms_in_the_cell": {"Sb": 44, "Te": 58}, "density_g_per_cm3": 5.906, "youngs_modulus_gpa": 23.113, "mean_coordination": 2.569, "mean_bond_length_angstrom": 2.881, "formation_energy_ev_per_atom": 0.012, "bulk_modulus_gpa": 19.615, "shear_modulus_gpa": 8.865, "failures": [], "structure_from_the_learned_potential": {"cubic_cell_side_angstrom": 15.071, "positions_angstrom": {"Sb": [[1.573, 7.613, 4.989], [14.766, 5.998, 13.258], [4.265, 8.812, 5.371], [6.809, 12.015, 5.998], [7.397, 14.933, 6.06], [13.552, 14.539, 2.909], [11.922, 6.34, 10.91], [6.871, 1.028, 10.522], [0.05, 8.983, 9.805], [14.01, 9.299, 1.706], [8.295, 3.477, 6.52], [11.282, 11.602, 4.383], [15.07, 15.034, 8.646], [6.691, 4.707, 12.804], [10.939, 8.532, 7.257], [2.867, 10.476, 7.291], [10.118, 9.764, 12.594], [10.904, 2.342, 1.811], [7.306, 1.039, 14.868], [14.286, 5.832, 7.271], [10.673, 13.475, 14.899], [0.507, 3.32, 3.944], [2.696, 4.917, 10.473], [5.881, 0.093, 3.28], [2.389, 8.607, 14.529], [2.554, 0.39, 13.634], [14.731, 6.202, 10.383], [6.013, 4.704, 4.812], [2.113, 4.315, 13.256], [4.075, 3.023, 1.718], [2.117, 11.74, 11.965], [12.608, 11.945, 8.568], [6.632, 8.877, 10.331], [1.383, 14.46, 2.384], [8.373, 5.428, 8.652], [8.026, 6.555, 3.749], [1.603, 2.703, 6.582], [10.665, 1.757, 8.787], [11.023, 13.226, 10.657], [0.554, 12.262, 0.659], [6.675, 8.026, 14.668], [10.583, 5.423, 14.335], [6.295, 11.182, 2.097], [6.332, 12.339, 12.811]], "Te": [[1.435, 14.856, 6.27], [11.952, 8.111, 14.301], [5.249, 8.553, 2.046], [3.584, 5.428, 3.113], [14.792, 8.995, 6.818], [8.766, 14.164, 2.087], [8.07, 5.661, 1.031], [5.461, 2.711, 8.293], [4.979, 9.554, 12.604], [8.826, 14.634, 8.624], [5.379, 2.18, 12.949], [8.072, 11.337, 10.696], [2.057, 5.806, 7.15], [12.375, 12.027, 1.57], [1.107, 1.663, 0.734], [10.367, 14.419, 4.388], [12.779, 3.995, 12.672], [0.362, 13.693, 13.133], [8.178, 8.022, 7.246], [11.202, 5.358, 8.333], [13.132, 1.956, 4.335], [9.758, 2.478, 14.194], [8.542, 10.841, 14.771], [12.12, 8.474, 3.718], [3.191, 11.343, 0.068], [4.698, 5.887, 14.412], [5.473, 5.538, 10.352], [12.62, 14.483, 7.144], [14.011, 12.541, 5.259], [2.975, 2.13, 9.986], [12.655, 0.621, 0.293], [0.204, 9.563, 12.974], [4.926, 0.128, 7.379], [8.486, 7.324, 11.883], [13.97, 5.586, 4.45], [4.58, 12.215, 4.235], [4.86, 14.355, 0.676], [12.327, 11.943, 12.8], [0.646, 10.794, 3.506], [10.109, 9.125, 1.66], [12.228, 4.805, 1.451], [2.895, 8.889, 9.606], [3.632, 1.589, 4.109], [5.178, 6.592, 6.89], [6.943, 2.683, 2.448], [8.928, 3.063, 10.72], [0.61, 12.288, 9.428], [14.277, 3.015, 8.04], [4.312, 13.825, 11.332], [8.484, 10.296, 3.772], [8.364, 14.505, 12.629], [10.007, 4.717, 4.642], [10.128, 11.339, 7.135], [12.304, 0.638, 10.918], [0.814, 2.047, 11.956], [5.247, 11.657, 8.359], [11.724, 9.218, 9.913], [0.909, 7.242, 1.533]]}}, "structure_relaxed_by_dft": {"cubic_cell_side_angstrom": 15.308, "positions_angstrom": {"Sb": [[1.642, 7.568, 5.255], [14.884, 5.904, 13.364], [4.201, 8.943, 5.625], [6.837, 12.164, 6.286], [7.472, 15.084, 6.334], [14.214, 15.04, 2.305], [11.985, 6.313, 10.951], [6.977, 1.05, 10.621], [15.168, 8.978, 9.911], [13.983, 9.713, 1.785], [8.149, 3.674, 6.509], [11.481, 12.036, 4.522], [0.023, 15.266, 8.812], [6.908, 4.868, 13.026], [11.249, 8.783, 7.305], [2.654, 10.694, 7.435], [10.176, 10.036, 12.834], [11.179, 2.36, 1.63], [7.529, 1.139, 15.021], [14.585, 5.645, 7.285], [10.829, 13.703, 14.995], [0.356, 3.462, 3.588], [2.812, 5.083, 10.79], [6.231, 0.29, 3.37], [2.282, 8.537, 14.974], [2.865, 0.194, 13.644], [14.814, 6.126, 10.467], [6.288, 5.226, 4.892], [2.061, 4.289, 13.513], [4.09, 3.127, 1.771], [2.269, 11.57, 11.946], [12.895, 12.128, 8.687], [6.502, 9.035, 10.731], [2.377, 14.619, 2.333], [8.586, 5.601, 8.669], [8.67, 6.838, 4.164], [1.484, 2.6, 6.251], [10.857, 1.561, 8.991], [11.289, 13.284, 10.843], [0.897, 12.501, 0.831], [6.864, 7.912, 0.116], [10.719, 5.64, 14.517], [6.292, 11.078, 2.32], [6.324, 12.581, 13.051]], "Te": [[1.475, 14.984, 6.433], [11.954, 8.318, 14.477], [5.456, 8.355, 2.591], [2.907, 5.443, 2.76], [15.009, 9.019, 6.98], [8.959, 14.52, 2.128], [8.519, 5.876, 1.235], [5.406, 2.821, 8.314], [4.917, 9.791, 12.934], [8.963, 14.743, 8.861], [5.59, 2.277, 13.111], [7.886, 11.568, 10.903], [2.12, 5.649, 7.251], [12.534, 12.676, 1.728], [1.366, 1.49, 0.898], [10.391, 14.684, 4.546], [12.87, 3.999, 12.754], [0.65, 13.719, 13.442], [8.49, 8.119, 7.142], [11.382, 5.376, 8.314], [13.242, 1.774, 4.001], [9.884, 2.477, 14.271], [8.714, 11.406, 14.953], [12.098, 8.52, 3.555], [3.297, 11.107, 0.505], [4.97, 5.865, 14.797], [5.565, 5.679, 10.653], [12.851, 14.706, 7.38], [14.263, 12.928, 5.165], [3.004, 2.373, 10.008], [12.901, 0.807, 15.254], [0.354, 9.605, 13.2], [4.99, 0.102, 7.653], [8.48, 7.622, 12.262], [14.049, 5.601, 4.491], [4.766, 12.364, 4.379], [4.906, 14.535, 0.974], [12.589, 12.121, 13.078], [0.477, 10.94, 3.703], [10.158, 9.651, 1.719], [12.407, 4.901, 1.339], [2.772, 9.137, 9.802], [3.956, 1.805, 4.283], [5.376, 6.823, 7.086], [7.098, 2.823, 2.348], [9.026, 3.073, 10.679], [0.675, 12.467, 9.571], [14.298, 2.812, 7.601], [4.247, 14.054, 11.425], [8.604, 10.723, 3.941], [8.405, 14.721, 12.679], [10.274, 4.601, 4.852], [10.369, 11.528, 7.277], [12.435, 0.526, 11.138], [0.981, 1.976, 12.273], [4.987, 12.075, 8.467], [11.851, 9.282, 10.057], [0.504, 7.55, 1.654]]}}, "run_times": ["melt and quench on a learned NEP in LAMMPS, and an anneal on PET-MAD-S 1.6, 6 runs (98 to 102 atoms): 1,034 to 1,215 s each on 4 vCPUs (AMD EPYC).", "r²SCAN+rVV10 relaxation in VASP, 6 runs (98 to 102 atoms): 799 to 2,122 s each on 16 vCPUs (AMD EPYC, Intel Xeon).", "r²SCAN response to a field in VASP (98 atoms): 10,219 s on 16 vCPUs (AMD EPYC).", "r²SCAN+rVV10 elastic constants in VASP, 6 runs (98 to 102 atoms): 957 to 1,372 s each on 16 vCPUs (AMD EPYC, Intel Xeon).", "HSE06 levels in VASP, 4 runs (98 to 102 atoms): 155 to 218 s each on 16 vCPUs (AMD EPYC, Intel Xeon).", "r²SCAN optical spectrum in VASP, 4 runs (98 to 102 atoms): 368 to 546 s each on 16 vCPUs (AMD EPYC, Intel Xeon).", "r²SCAN response to a field in VASP, with no result, 3 runs: 78 to 6,111 s each on 16 vCPUs (AMD EPYC, Intel Xeon)."]}